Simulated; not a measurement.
{"formula": "LuAlO3", "space_group": "R-3c", "property": "a calculation that gave no result", "of": {"calculation": "band gap's change with temperature"}, "method": {"name": "the non-adiabatic theory of Allen, Heine and Cardona, with r²SCAN's electrons and harmonic phonons from displaced atoms in a supercell", "program": "VASP 6.6.1, and our DFT code for the ground state and the response to a field"}, "notes": ["The remaining notes are on the crystal's structure and ground state.", "The gap in r²SCAN is typically 20 to 30% too narrow, by our tests."], "caution": "The crystal's structure or ground state is in some doubt; see the notes after the results.", "structure": {"cell": {"a": 5.225, "c": 12.522}, "sites": [["Lu", "6a", 0, 0, 0.25], ["Al", "6b", 0, 0, 0], ["O", "18e", 0.4168, 0, 0.25]], "relaxed_in": "r²SCAN", "starting_structure": "a calculated one from the Open Quantum Materials Database"}, "ground_state": {"method": "r²SCAN", "program": "our DFT code", "energy_above_hull_meV_per_atom": 63, "magnetic_order": "none"}, "notes_on_the_results": {"notes": ["In r²SCAN it has an imaginary phonon, of 4i meV, away from Γ, so there are no harmonic vibrations to average over. So soft a mode depends on the functional and the meshes, and needn't mean that the crystal distorts. That phonon's wave vector is (0.333, 0.333, 0), in the reciprocal axes of the cell that is given.", "The remaining notes are on the crystal's structure and ground state.", "Another structure of this formula, one from the Materials Project in space group Pnma, lies 55 meV per atom below the crystal."]}, "run_times": {"this_calculation": ["Our DFT code, r²SCAN single point (10 atoms, 108 k-points): 5 s on 4 vCPUs (AMD EPYC).", "Our DFT code, r²SCAN DFPT permittivity and Born charges with their ground state (10 atoms, 108 k-points, further k-points of its own for the field's response): 21 s on 4 vCPUs (AMD EPYC).", "The learned potential PET-MAD, relaxation, and quasi-harmonic phonons in supercells (10-atom unit cell): 57 s on 4 vCPUs (Intel Xeon).", "The learned potential PET-OMat, relaxation, and quasi-harmonic phonons in supercells (10-atom unit cell): 1.9 min on 4 vCPUs (AMD EPYC)."]}}